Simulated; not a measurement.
{"formula": "CeNCl", "space_group": "P4/nmm", "property": "Bader charges", "method": {"name": "r²SCAN, with Bader's analysis of the density", "program": "our DFT code", "known_error": "In our tests on over 100 crystals, our DFT code's and VASP's mean charges of an element differed by 0.01 e in the median, and by about 0.3 e at most, in perchlorates, where our DFT code's match a calculation with all the electrons."}, "notes": ["A Bader charge is not an oxidation state: in a salt it's usually smaller, and in an alloy it also counts how the atoms share the space.", "Our own script averages the atoms' charges, and gives any maximum of the density on a bond between two like atoms of a non-metal or metalloid to those atoms.", "The remaining notes are on the crystal's structure and ground state.", "The gap in r²SCAN is typically 20 to 30% too narrow, by our tests."], "structure": {"origin_choice": 2, "cell": {"a": 3.947, "c": 6.995}, "sites": [["Ce", "2c", 0.25, 0.25, 0.1642], ["N", "2a", 0.75, 0.25, 0], ["Cl", "2c", 0.25, 0.25, 0.6298]], "relaxed_in": "r²SCAN", "starting_structure": "a calculated one, made by putting other elements into a structure from the Materials Project or the Crystallography Open Database and relaxing it with the learned potential PET-OMat"}, "values": {"mean_charges_e": {"Ce": 2.11, "N": -1.37, "Cl": -0.74}, "mean_basin_volumes_Å3": {"Ce": 17.2, "N": 12.2, "Cl": 25.1}}, "ground_state": {"method": "r²SCAN", "program": "our DFT code", "energy_above_hull_meV_per_atom": 0, "magnetic_order": "none"}, "run_times": {"this_property": ["Our DFT code, r²SCAN single point with Bader charges (6 atoms, 384 k-points): 8 s on 4 vCPUs (AMD EPYC)."]}}